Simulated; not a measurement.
{"material": "GaSe-type Ga₂SSe (Se–Ga–Ga–S from the bottom) on HfS₂, antiparallel", "series": ["One layer on HfS₂, antiparallel, on a common lattice: the upper layer changes", "GaSe-type Ga₂SSe (Se–Ga–Ga–S from the bottom) on one layer, antiparallel, on a common lattice: the lower layer changes"], "method": "Plane-wave PAW DFT in VASP, with static nuclei and a dipole correction, for a free-standing stack. It's relaxed in r²SCAN+rVV10 at 480 eV and 12×12 k-points, and again in each of rev-vdW-DF2, optB86b-vdW and LDA, on that method's own lattice. The layers are strained to one lattice, at which their tensions cancel, so there is no moiré. HSE06-D3(BJ) gives single points on the r²SCAN+rVV10 structures, at 350 eV and 9×9 k-points. Levels are generalised Kohn–Sham ones, on the mesh and the lines of symmetry, or for HSE06 on its mesh and at the main method's edges and valleys. Spin–orbit coupling is left out unless it's named, and starts with spin were tried in r²SCAN+rVV10. Each layer's type of structure is assumed, and it may never have been made in that form. The whole upper layer is shifted along the cell's long diagonal, and at each shift only its mean place in the plane is held. Each stacking keeps its symmetry, which in the hollows is threefold. Barriers and stresses are read from a Fourier series through those energies and slopes. Real bilayers switch by moving their walls, so the barrier gives no coercive field. The FFT grids are set by hand, so that compared runs share them, and VASP warns wherever one is under its accurate size.", "definitions": "In the eclipsed stacking the facing anions lie over each other, and the hollow ones are a third and two thirds of the cell's long diagonal from it. A stacking's letters are its planes' sites from the bottom, with capitals for the anions and a space between layers. Two layers are parallel if the sites run the same way from the first plane of each to its second. The binding energy is against the layers alone on the same lattice, per area of one interface, and a spacing is between the facing planes of atoms. The potential's step is the electrostatic potential in the vacuum above less that below, and so is positive where the dipole points up. An electron's vacuum level is that much higher below than above. The polarisation is the dipole per area, which is ε₀ times the step. The moved electrons are those that cross the middle of a gap as the layers are put together.", "known_errors": ["Against measurements, r²SCAN+rVV10's mean absolute error, as a share of their mean, is 16% for the steps of BN's and four dichalcogenides' parallel stacks of 2 to 6 layers (chiefly Wang et al., arXiv:2108.07659, and Cao et al., arXiv:2407.20303; 14 values, mostly too low; 18% in changes between like cases, with 13 of 16 the right way; mark met); 2.8% for a BN bilayer's steps up to 1.7 GPa (arXiv:2609.30491; 5 values, mostly too high; 13% in changes between like cases, with 10 of 10 the right way; mark met); 6% for the splittings at K between the layers of WSe₂ (2 values; 36% in changes between like cases, with 1 of 1 the right way; mark met); 7% for bilayers' shear modes (10 values, mostly too low; 29% in changes between like cases, with 4 of 4 the right way; mark met); 6% for their breathing modes (7 values, mostly too low; 48% in changes between like cases, with 5 of 5 the right way; mark met); 51% for a shear wall's width in WS₂ (Weston et al., arXiv:1911.12664, who don't define it; 1 value, too high; mark missed); 0.3% for hexagonal layers' lattice constants, against their bulk crystals' (11 values, mostly too high; 2.2% in changes between like cases, with 53 of 53 the right way; mark met); 1.6% for the distances between layers' middles, against their bulk crystals' (13 values, mostly too high; 3.4% in changes between like cases, with 67 of 67 the right way; mark met). The marks are our own, and were set beforehand.", "Barriers and binding energies weren't checked against measurements. In an early sample of these bilayers, the bridge's energy differs from the RPA's by 6% (40 cases, and 30% at worst) in r²SCAN+rVV10, and by 77% (40 cases, mostly above, and 124% at worst) in HSE06-D3(BJ). Neither the RPA nor HSE06-D3(BJ) has its own spacings, on which that energy depends steeply.", "The LDA has no long-range dispersion. Its binding energies in an early sample of bilayers differ from r²SCAN+rVV10's by 34% (144 cases, mostly below, and 50% at worst).", "In an early sample, Quantum ESPRESSO differs from VASP by 7% (47 cases, mostly below, and at worst −9.9 against +1.9 mV) in the step, and 11% (56 cases, mostly below, and 18% at worst) in the bridge's energy. Each such percentage is the sum of the differences' sizes over the sum of the values'. A later case can differ by more than the sample's worst.", "A Janus layer's own step differs between the codes through Quantum ESPRESSO's potentials, which were made for PBE. In one MoSSe layer its step is 11% under VASP's with PseudoDojo's and 5% over with SG15's, while harder potentials move VASP's by under 2%.", "Band edges and gaps weren't checked against measurements. These methods' gaps, HSE06's included, are usually under a free layer's quasiparticle gap."], "layers_from_the_bottom": [{"layer": "HfS₂", "structure": "octahedral (T)", "r²SCAN+rVV10": {"own_lattice_constant_A": 3.627, "strain_percent": 0.52, "size_of_its_own_step_V": 0.0}}, {"layer": "GaSe-type Ga₂SSe (Se–Ga–Ga–S from the bottom)", "structure": "of GaSe's type", "r²SCAN+rVV10": {"own_lattice_constant_A": 3.664, "strain_percent": -0.5, "size_of_its_own_step_V": 0.215}}], "symmetry": "The two hollow stackings aren't related by symmetry, so they can differ in energy, and their dipoles needn't be opposite.", "lattice_constant_A": {"r²SCAN+rVV10": 3.646, "rev-vdW-DF2": 3.654, "optB86b-vdW": 3.648, "LDA": 3.593}, "binding_energy_in_the_lower_hollow_meV_per_A2": {"r²SCAN+rVV10": 16.36, "LDA": 10.89}, "stackings": {"first hollow": {"sites": "AbC AccA", "spacing_A": {"r²SCAN+rVV10": 3.175, "rev-vdW-DF2": 3.097, "optB86b-vdW": 3.098, "LDA": 2.955}, "potential's_step_mV": {"r²SCAN+rVV10": -172.8, "rev-vdW-DF2": -197.8, "optB86b-vdW": -198.2, "LDA": -124.5, "HSE06-D3(BJ)": -199.7}, "upward_force_left_on_the_upper_layer_eV_per_A_per_cell": {"HSE06-D3(BJ)": -0.093}, "electrons_moved_up_1e12_per_cm2": {"r²SCAN+rVV10": [-1.27]}, "shear_mode_of_rigid_layers_per_cm": {"r²SCAN+rVV10": 14.7, "rev-vdW-DF2": 14.9, "optB86b-vdW": 14.9, "LDA": 16.0}, "breathing_mode_of_rigid_layers_per_cm": {"r²SCAN+rVV10": 29.4, "rev-vdW-DF2": 30.2, "optB86b-vdW": 30.2, "LDA": 32.1}, "gap_eV": {"r²SCAN+rVV10": 1.036, "rev-vdW-DF2": 0.778, "rev-vdW-DF2 with spin–orbit coupling": 0.69, "optB86b-vdW": 0.784, "LDA": 0.649, "HSE06": 1.481}, "valence_and_conduction_edges_against_the_vacuum_above_eV": {"r²SCAN+rVV10": [-6.309, -5.273], "rev-vdW-DF2": [-6.284, -5.506], "rev-vdW-DF2 with spin–orbit coupling": [-6.201, -5.511], "optB86b-vdW": [-6.256, -5.471], "LDA": [-6.198, -5.549], "HSE06": [-6.595, -5.114]}, "their_places": {"r²SCAN+rVV10": ["0.21 of the way from Γ to K, with 10% and 90% on the layers from the bottom", "M, with 100% and 0% on the layers from the bottom"], "rev-vdW-DF2 with spin–orbit coupling": ["Γ, with 1% and 99% on the layers from the bottom", "M, with 100% and 0% on the layers from the bottom"], "HSE06": ["0.21 of the way from Γ to K, with 9% and 91% on the layers from the bottom", "M, with 100% and 0% on the layers from the bottom"]}}, "second hollow": {"sites": "AbC BaaB", "energy_over_the_first_hollow_meV_per_cell": {"r²SCAN+rVV10": 12.85, "optB86b-vdW": 14.55, "LDA": 21.96, "HSE06-D3(BJ)": 16.97}, "spacing_A": {"r²SCAN+rVV10": 3.252, "rev-vdW-DF2": 3.178, "optB86b-vdW": 3.182, "LDA": 3.073}, "potential's_step_mV": {"r²SCAN+rVV10": -227.4, "rev-vdW-DF2": -267.9, "optB86b-vdW": -267.7, "LDA": -224.1, "HSE06-D3(BJ)": -243.1}, "upward_force_left_on_the_upper_layer_eV_per_A_per_cell": {"HSE06-D3(BJ)": -0.094}, "electrons_moved_up_1e12_per_cm2": {"r²SCAN+rVV10": [0.15]}, "shear_mode_of_rigid_layers_per_cm": {"r²SCAN+rVV10": 11.3, "rev-vdW-DF2": 11.0, "optB86b-vdW": 11.1, "LDA": 9.9}, "breathing_mode_of_rigid_layers_per_cm": {"r²SCAN+rVV10": 27.6, "rev-vdW-DF2": 28.3, "optB86b-vdW": 28.3, "LDA": 28.1}, "gap_eV": {"r²SCAN+rVV10": 0.998, "rev-vdW-DF2": 0.728, "rev-vdW-DF2 with spin–orbit coupling": 0.625, "optB86b-vdW": 0.736, "LDA": 0.594, "HSE06": 1.455}, "valence_and_conduction_edges_against_the_vacuum_above_eV": {"r²SCAN+rVV10": [-6.323, -5.325], "rev-vdW-DF2": [-6.301, -5.572], "rev-vdW-DF2 with spin–orbit coupling": [-6.203, -5.578], "optB86b-vdW": [-6.273, -5.537], "LDA": [-6.233, -5.64], "HSE06": [-6.61, -5.155]}, "their_places": {"r²SCAN+rVV10": ["0.21 of the way from Γ to K, with 9% and 91% on the layers from the bottom", "M, with 99% and 1% on the layers from the bottom"], "rev-vdW-DF2 with spin–orbit coupling": ["Γ, with 0% and 100% on the layers from the bottom", "M, with 99% and 1% on the layers from the bottom"], "HSE06": ["0.21 of the way from Γ to K, with 8% and 92% on the layers from the bottom", "M, with 100% and 0% on the layers from the bottom"]}}, "bridge": {"sites": "midway between the hollows", "energy_over_the_first_hollow_meV_per_cell": {"r²SCAN+rVV10": 18.14, "LDA": 22.12, "HSE06-D3(BJ)": 26.25}, "spacing_A": {"r²SCAN+rVV10": 3.299, "LDA": 3.103}, "potential's_step_mV": {"r²SCAN+rVV10": -180.7, "LDA": -138.0, "HSE06-D3(BJ)": -205.9}, "upward_force_left_on_the_upper_layer_eV_per_A_per_cell": {"HSE06-D3(BJ)": -0.091}}, "eclipsed": {"sites": "AbC CbbC", "energy_over_the_first_hollow_meV_per_cell": {"r²SCAN+rVV10": 66.78, "optB86b-vdW": 67.09, "LDA": 59.95, "HSE06-D3(BJ)": 102.85}, "spacing_A": {"r²SCAN+rVV10": 3.739, "rev-vdW-DF2": 3.639, "optB86b-vdW": 3.634, "LDA": 3.549}, "potential's_step_mV": {"r²SCAN+rVV10": -109.5, "rev-vdW-DF2": -111.9, "optB86b-vdW": -114.2, "LDA": -13.2, "HSE06-D3(BJ)": -145.2}, "upward_force_left_on_the_upper_layer_eV_per_A_per_cell": {"HSE06-D3(BJ)": -0.084}}}, "sliding_between_the_hollows": {"change_in_the_step_from_the_first_to_the_second_mV": {"r²SCAN+rVV10": -54.7, "rev-vdW-DF2": -70.1, "optB86b-vdW": -69.4, "LDA": -99.6, "HSE06-D3(BJ)": -43.4}, "half_the_change_in_polarisation_pC_per_m": {"r²SCAN+rVV10": 0.242, "rev-vdW-DF2": 0.31, "optB86b-vdW": 0.307, "LDA": 0.441, "HSE06-D3(BJ)": 0.192}, "methods_agree_on_that_change's_sign": "yes", "methods_agree_on_the_lower_hollow": "yes", "barrier_from_the_lower_hollow_meV_per_cell": {"r²SCAN+rVV10": 19.05, "LDA": 24.81}, "barrier_from_the_lower_hollow_meV_per_A2": {"r²SCAN+rVV10": 1.655, "LDA": 2.219}, "barrier_from_the_higher_hollow_meV_per_cell": {"r²SCAN+rVV10": 6.2, "LDA": 2.85}, "largest_shear_stress_out_of_the_lower_hollow_MPa": {"r²SCAN+rVV10": 332.0, "optB86b-vdW": 350.0, "LDA": 415.0}}, "r²SCAN+rVV10_along_the_long_diagonal": {"shift_from_the_eclipsed_stacking_A": [0.0, 1.052, 2.105, 2.631, 3.157, 3.684, 4.21, 5.262], "energy_meV_per_cell": [66.78, 41.54, 0.0, 8.78, 18.14, 17.23, 12.85, 43.9], "spacing_A": [3.739, 3.494, 3.175, 3.233, 3.299, 3.289, 3.252, 3.514], "potential's_step_mV": [-109.5, -129.8, -172.8, -169.5, -180.7, -208.1, -227.4, -144.8]}, "r²SCAN+rVV10_structure_in_the_first_hollow": {"cell_A": [[3.1575, -1.823, 0.0], [3.1575, 1.823, 0.0], [0.0, 0.0, 25.0]], "fractional_positions": {"S": "0.0000 0.0000 0.2850; 0.6667 0.6667 0.3994; 0.0000 0.0000 0.7139", "Hf": "0.3333 0.3333 0.3422", "Se": "0.0000 0.0000 0.5264", "Ga": "0.6667 0.6667 0.5748; 0.6667 0.6667 0.6721"}}, "run_times": ["r²SCAN+rVV10 relaxation in VASP, 8 runs (3 to 4 atoms): 53 to 804 s each on 8 vCPUs (AMD EPYC, Intel Xeon).", "r²SCAN+rVV10 relaxation in VASP, 12 runs (3 to 7 atoms): 103 to 1,531 s each on 16 vCPUs (AMD EPYC, Intel Xeon).", "r²SCAN+rVV10 single point and bands in VASP, 2 runs (7 atoms): 429 to 438 s each on 32 vCPUs (AMD EPYC, Intel Xeon).", "r²SCAN+rVV10 single points in VASP, 2 runs (7 atoms): 984 to 1,098 s each on 16 vCPUs (AMD EPYC, Intel Xeon).", "rev-vdW-DF2 relaxation in VASP, 13 runs (3 to 7 atoms): 38 to 466 s each on 8 vCPUs (AMD EPYC, Intel Xeon).", "rev-vdW-DF2 relaxation in VASP, 5 runs (7 atoms): 351 to 934 s each on 16 vCPUs (AMD EPYC, Intel Xeon).", "rev-vdW-DF2 single point and bands in VASP, 2 runs (7 atoms): 315 to 344 s each on 16 vCPUs (AMD EPYC).", "rev-vdW-DF2 single point and bands with spin–orbit coupling in VASP, 2 runs (7 atoms): 764 to 971 s each on 32 vCPUs (AMD EPYC, Intel Xeon).", "rev-vdW-DF2 single points in VASP, 2 runs (7 atoms): 708 s each on 8 vCPUs (AMD EPYC).", "optB86b-vdW relaxation in VASP, 13 runs (3 to 7 atoms): 37 to 500 s each on 8 vCPUs (AMD EPYC, Intel Xeon).", "optB86b-vdW relaxation in VASP, 5 runs (7 atoms): 347 to 583 s each on 16 vCPUs (AMD EPYC).", "optB86b-vdW single point and bands in VASP, 2 runs (7 atoms): 300 to 317 s each on 16 vCPUs (AMD EPYC, Intel Xeon).", "optB86b-vdW single points in VASP, 2 runs (7 atoms): 692 to 751 s each on 8 vCPUs (AMD EPYC).", "LDA relaxation in VASP, 13 runs (3 to 7 atoms): 29 to 655 s each on 8 vCPUs (AMD EPYC, Intel Xeon).", "LDA relaxation in VASP, 5 runs (7 atoms): 366 to 1,137 s each on 16 vCPUs (AMD EPYC, Intel Xeon).", "LDA single point and bands in VASP, 2 runs (7 atoms): 181 to 232 s each on 16 vCPUs (AMD EPYC).", "LDA single points in VASP, 2 runs (7 atoms): 477 to 484 s each on 8 vCPUs (AMD EPYC).", "HSE06-D3(BJ) single point in VASP, 4 runs (7 atoms): 1,404 to 2,766 s each on 32 vCPUs (AMD EPYC, Intel Xeon).", "r²SCAN+rVV10 single points with spin in VASP, 2 runs (7 atoms): 525 to 528 s each on 16 vCPUs (AMD EPYC, Intel Xeon).", "r²SCAN+rVV10 single points of the layers, together and alone, in VASP, 2 runs (7 atoms): 406 to 422 s each on 16 vCPUs (AMD EPYC).", "r²SCAN+rVV10 relaxation in VASP (7 atoms): 487 s on 32 vCPUs (AMD EPYC)."]}